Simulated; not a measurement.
{"formula": "K2SrV4O12", "space_group": "P4/nbm", "property": "electronic permittivity and Born charges", "method": {"name": "HSE06 perturbation theory, with the ions held, on the structure from r²SCAN", "program": "dft", "known_error": "In our tests of HSE06 on 19 crystals without moments, the electronic permittivity was typically 2% from the measured one, and at worst 35% too low."}, "notes": ["The indices and the reflectance, at normal incidence, hold well below the gap and above the vibrations, and the polarisability is by Clausius and Mossotti's relation. A single permittivity is a mean over directions, and the single index and the reflectance follow from the mean electronic permittivity. The principal indices are listed lowest first, and the birefringence is their spread.", "Tensors have x along a and y in the plane of a and b, and a Born tensor is that of the atom at its site's listed position, with a row for each direction of the field. An element's sites are numbered in the structure's order.", "The structure's stability wasn't tested in HSE06.", "The remaining notes are on the crystal's structure and ground state.", "In a chromate or an alkali metal's vanadate, the gap in r²SCAN can be too wide, as four were by 15 to 23% in our tests."], "structure": {"origin_choice": 2, "cell": {"a": 10.898, "c": 5.343}, "sites": [["K", "4e", 0, 0, 0], ["Sr", "2a", 0.25, 0.25, 0], ["V", "8l", 0.5301, 0.25, 0.5], ["O", "8m", 0.1259, 0.8741, 0.3958], ["O", "16n", 0.0552, 0.2046, 0.2641]], "relaxed_in": "r²SCAN", "starting_structure": "a measured one from the Crystallography Open Database"}, "values": {"electronic_permittivity": 2.96, "refractive_index": 1.72, "principal_refractive_indices": [1.672, 1.744, 1.744], "birefringence": 0.072, "reflectance_below_the_gap": 0.07, "electronic_polarisability_Å3_per_formula_unit": 29.9, "electronic_permittivity_tensor": [[3.04, 0, 0], [0, 3.04, 0], [0, 0, 2.8]], "born_charges_e": [{"site": "K", "mean": 1.26, "tensor": [[1.15, -0.23, -0.1], [-0.23, 1.15, 0.1], [-0.04, 0.04, 1.47]]}, {"site": "Sr", "mean": 3.32, "tensor": [[3.29, 0, 0], [0, 3.29, 0], [0, 0, 3.39]]}, {"site": "V", "mean": 3.78, "tensor": [[4.11, 0, 0], [0, 4.17, 0.25], [0, -0.49, 3.08]]}, {"site": "O1", "mean": -1.98, "tensor": [[-2.68, -1.87, -0.14], [-1.87, -2.68, 0.14], [-0.08, 0.08, -0.58]]}, {"site": "O2", "mean": -1.63, "tensor": [[-1.65, 0.41, 1.21], [0.41, -1.2, -0.49], [1.03, -0.48, -2.04]]}]}, "ground_state": {"method": "r²SCAN", "program": "dft", "energy_above_hull_meV_per_atom": 0, "magnetic_order": "none"}, "run_times": {"this_property": ["HSE06 single point (38 atoms, 4 k-points): 20 s on 16 vCPUs (AMD EPYC).", "HSE06 DFPT permittivity and Born charges with their ground state (38 atoms, 4 k-points, further k-points of its own for the field's response): 2.0 min on 16 vCPUs (AMD EPYC).", "Together these used 37 vCPU-minutes."]}}